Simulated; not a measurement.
{"series": "On fluorides and fluorinated surfaces, Ga(NMe₂)₃ hands one NMe₂ to a metal atom, and leaves with one of the surface's halogen atoms", "what_changes": "the surface", "about": "These values are gathered from the members' own records, and the series may have further members that aren't given here. A pair of members is compared in the methods that have both. The methods disagree on it if two put it in opposite orders, each by more than any stated margin, and it's otherwise too close to tell if one is within that margin. Signs are counted likewise. A percentage is null where the mean size is within the margin. Agreement between methods doesn't show that they're right.", "quantities": [{"quantity": "the barrier from the lowest earlier minimum on the surface to the saddle, in eV", "methods_and_checks": ["A model of a step in thermal atomic layer etching. Materials and reagents are varied systematically, so this pair needn't be a known or workable etch. A star marks what is bound to the surface. Each gas is the one written molecule, though some would condense or form dimers, as those of Al and Ga do strongly. Plane-wave PAW DFT on slabs in the DFT code, with no zero-point terms. A learned potential proposed the structures, r²SCAN+rVV10 converged them, and any other method is a single point on those. This sort missed our check against the temperatures at which chlorosilanes begin to exchange Cl for F on fluoride powders, which tests only an order. Over 14 cases, the path's highest point over the free reagent in r²SCAN+rVV10 put 16 of 22 like pairs (73%) in the measured order, where the mark was 75% and chance gives 50%. No other reagent or sort of surface was tested. Si(CH₃)₄, which doesn't react, lay above SiCl₄ on 5 of the 5 fluorides that have both values, where the mark was 5 of 6. No single step's measured barrier was found. RPBE has no dispersion term, so can put a state that dispersion binds, as it does a large adsorbed molecule, far too high. The methods' agreement is therefore also counted without it. A search with twice the effort and another seed led DFT to a highest saddle or a product over 0.1 eV lower in 8 of 28 repeated cases (by up to 1.19 eV), and to another sort of outcome in 3. On bare oxides alone, it found a lower one in 4 of 7. "], "members": [{"member": "GaF₃(01-12) at its fivefold site", "note": "F* + Ga(NMe₂)₃ → NMe₂* + GaF(NMe₂)₂. NMe₂ is dimethylamide. Ga goes to a terminal F that isn't bonded to that Ga atom. The Ga–F bond is already made at the path's start, and its forming may have a barrier. In r²SCAN+rVV10 this path's own products lie 1.8 eV above the saddle. Its own record lists a doubt. Its saddle is very loose, or another motion's.", "r²SCAN+rVV10": 1.34, "HSE06-D3(BJ)": 1.29, "rev-vdW-DF2": 1.11, "RPBE": 0.73}, {"member": "HfF₄(100)", "note": "F* + Ga(NMe₂)₃ → NMe₂* + GaF(NMe₂)₂. NMe₂ is dimethylamide. Ga goes to a bridging F of the same Hf atom. The Ga–F bond is already made at the path's start, and its forming may have a barrier. The path starts after a move of one of the surface's F, whose barrier is unknown. In r²SCAN+rVV10 this path's own products lie 1.9 eV above the saddle. Its own record lists a doubt.", "r²SCAN+rVV10": 0.8, "HSE06-D3(BJ)": 0.85, "rev-vdW-DF2": 0.77, "RPBE": 0.83, "ωB97M-V": 0.79}, {"member": "InF₃(01-12)", "note": "F* + Ga(NMe₂)₃ → NMe₂* + GaF(NMe₂)₂. NMe₂ is dimethylamide. Ga goes to a bridging F that isn't bonded to that In atom. The Ga–F bond is already made at the path's start, and its forming may have a barrier. In r²SCAN+rVV10 this path's own products lie 2.6 eV above the saddle. In r²SCAN+rVV10 another proposed path, which the kept run didn't follow, has a saddle 1.4 eV lower. The gap all but closes on the way. Its path's highest saddle is another motion's."}, {"member": "LaF₃(0001)", "note": "F* + Ga(NMe₂)₃ → NMe₂* + GaF(NMe₂)₂. NMe₂ is dimethylamide. Ga goes to a bridging F that isn't bonded to that La atom. The Ga–F bond is already made at the path's start, and its forming may have a barrier. In r²SCAN+rVV10 this path's own products lie 1.4 eV above the saddle.", "r²SCAN+rVV10": 1.65, "HSE06-D3(BJ)": 1.7, "rev-vdW-DF2": 1.58, "RPBE": 1.53, "ωB97M-V": 1.75}, {"member": "LiF(100)", "note": "F* + Ga(NMe₂)₃ → NMe₂* + GaF(NMe₂)₂. NMe₂ is dimethylamide. Ga goes to a bridging F that isn't bonded to that Li atom. The path rises with no saddle."}, {"member": "MgF₂(110)", "note": "F* + Ga(NMe₂)₃ → NMe₂* + GaF(NMe₂)₂. NMe₂ is dimethylamide. Ga goes to a bridging F that isn't bonded to that Mg atom. The Ga–F bond is already made at the path's start, and its forming may have a barrier. In r²SCAN+rVV10 this path's own products lie 2.1 eV above the saddle. DFT also followed a path whose top lies 0.27 eV lower. No path was converged up to one of its minima, so a higher saddle may lie there. Its own record lists a doubt.", "r²SCAN+rVV10": 1.9, "HSE06-D3(BJ)": 1.9, "rev-vdW-DF2": 1.82, "RPBE": 1.54, "ωB97M-V": 1.99}, {"member": "SnF₄(001)", "note": "F* + Ga(NMe₂)₃ → NMe₂* + GaF(NMe₂)₂. NMe₂ is dimethylamide. Ga goes to a terminal F of the same Sn atom. The gap all but closes on the way. No path was found."}, {"member": "ZnF₂(110)", "note": "F* + Ga(NMe₂)₃ → NMe₂* + GaF(NMe₂)₂. NMe₂ is dimethylamide. Ga goes to a bridging F that isn't bonded to that Zn atom. The path rises with no saddle."}, {"member": "amorphous AlOF", "note": "F* + Ga(NMe₂)₃ → NMe₂* + GaF(NMe₂)₂. NMe₂ is dimethylamide. Ga goes to a bridging F of the same Al atom. No path was converged up to one of its minima, so a higher saddle may lie there. In r²SCAN+rVV10 another proposed path, which wasn't followed, has a saddle 0.7 eV lower. Its starting surface lies 0.2 eV above its lowest form. Its own record lists a doubt. It counts from the gas bound at another site.", "r²SCAN+rVV10": 3.41, "HSE06-D3(BJ)": 3.35, "rev-vdW-DF2": 3.25, "ωB97M-V": 3.4}, {"member": "amorphous Al₂O₃ with 7.2 F per nm²", "note": "No reliable value was found."}, {"member": "amorphous HfO₂ with 6.7 F per nm²", "note": "F* + Ga(NMe₂)₃ → NMe₂* + GaF(NMe₂)₂. NMe₂ is dimethylamide. Ga goes to a terminal F of the same Hf atom. The Ga–F bond is already made at the path's start, and its forming may have a barrier. In r²SCAN+rVV10 this path's own products lie 1.0 eV above the saddle. No path was converged up to one of its minima, so a higher saddle may lie there. In r²SCAN+rVV10 another proposed path, which wasn't followed, has a saddle 0.9 eV lower. The whole face can rebuild to a lower form. Its starting surface lies 0.2 eV above its lowest form. Its own record lists a doubt.", "r²SCAN+rVV10": 1.87, "HSE06-D3(BJ)": 1.93, "rev-vdW-DF2": 1.75, "RPBE": 1.45, "ωB97M-V": 1.96}, {"member": "amorphous SiO₂ with 4.1 F per nm²", "note": "F* + Ga(NMe₂)₃ → NMe₂* + GaF(NMe₂)₂. NMe₂ is dimethylamide. Ga goes to a terminal F of the same Si atom. In r²SCAN+rVV10 this path's own products lie 0.3 eV above the saddle. Other bonds have also changed by the path's end. It's on the prepared surface, which can rebuild to a lower form. Its own record lists a doubt. Its saddle is very loose, or another motion's.", "r²SCAN+rVV10": 0.66, "HSE06-D3(BJ)": 0.62, "rev-vdW-DF2": 0.53, "RPBE": 0.88, "ωB97M-V": 0.67}, {"member": "fluorinated bixbyite In₂O₃(111), with 3.4 F per nm²", "note": "F* + Ga(NMe₂)₃ → NMe₂* + GaF(NMe₂)₂. NMe₂ is dimethylamide. Ga goes to a bridging F that isn't bonded to that In atom. In r²SCAN+rVV10 this path's own products lie 2.1 eV above the saddle. No path was converged up to one of its minima, so a higher saddle may lie there. The gap all but closes on the way. Its path ends far above the lowest product."}, {"member": "fluorinated monoclinic HfO₂(-111), with 18.3 F per nm²", "note": "No reliable value was found."}, {"member": "fluorinated monoclinic ZrO₂(-111), with 18.0 F per nm²", "note": "No reliable value was found."}, {"member": "fluorinated wurtzite ZnO(10-10), with 11.9 F per nm²", "note": "F* + Ga(NMe₂)₃ → NMe₂* + GaF(NMe₂)₂. NMe₂ is dimethylamide. Ga goes to a bridging F of the same Zn atom. The Ga–F bond is already made at the path's start, and its forming may have a barrier. In r²SCAN+rVV10 this path's own products lie 0.2 eV above the saddle. It's on the prepared surface, which can rebuild to a lower form. The gap all but closes on the way. Its own record lists a doubt.", "r²SCAN+rVV10": 1.57, "HSE06-D3(BJ)": 1.75, "rev-vdW-DF2": 1.56, "RPBE": 2.1}, {"member": "fluorinated α-Al₂O₃(0001), with 10.2 F per nm²", "note": "F* + Ga(NMe₂)₃ → NMe₂* + GaF(NMe₂)₂. NMe₂ is dimethylamide. Ga goes to a terminal F of the same Al atom. The Ga–F bond is already made at the path's start, and its forming may have a barrier. In r²SCAN+rVV10 this path's own products lie 0.8 eV above the saddle. It's on the prepared surface, which can rebuild to a lower form. Its path's highest saddle is another motion's."}, {"member": "fluorinated α-Al₂O₃(0001), with 15.3 F per nm²", "note": "F* + Ga(NMe₂)₃ → NMe₂* + GaF(NMe₂)₂. NMe₂ is dimethylamide. Ga goes to a bridging F of the same Al atom. The path also pulls the metal atom from its site. Its path ends far above the lowest product."}, {"member": "fluorinated β-Ga₂O₃(010), with 11.6 F per nm²", "note": "F* + Ga(NMe₂)₃ → NMe₂* + GaF(NMe₂)₂. NMe₂ is dimethylamide. Ga goes to a bridging F of the same Ga atom. The Ga–F bond is already made at the path's start, and its forming may have a barrier. In r²SCAN+rVV10 this path's own products lie 1.2 eV above the saddle. No path was converged up to one of its minima, so a higher saddle may lie there. It's on the prepared surface, which can rebuild to a lower form. Its own record lists a doubt.", "r²SCAN+rVV10": 1.48, "HSE06-D3(BJ)": 1.53, "rev-vdW-DF2": 1.43, "RPBE": 1.43}, {"member": "α-AlF₃(01-12) at its fivefold site", "note": "F* + Ga(NMe₂)₃ → NMe₂* + GaF(NMe₂)₂. NMe₂ is dimethylamide. Ga goes to a terminal F that isn't bonded to that Al atom. The Ga–F bond is already made at the path's start, and its forming may have a barrier. In r²SCAN+rVV10 this path's own products lie 2.4 eV above the saddle. Its path's highest saddle is another motion's."}, {"member": "α-AlF₃(01-12) at its sixfold site", "note": "F* + Ga(NMe₂)₃ → NMe₂* + GaF(NMe₂)₂. NMe₂ is dimethylamide. Ga goes to a bridging F of the same Al atom. In r²SCAN+rVV10 this path's own products lie 2.1 eV above the saddle. Its path's highest saddle is another motion's."}, {"member": "α-AlF₃(01-12) with one added AlF₃ unit", "note": "F* + Ga(NMe₂)₃ → NMe₂* + GaF(NMe₂)₂. NMe₂ is dimethylamide. Ga goes to a bridging F of the same Al atom. In r²SCAN+rVV10 this path's own products lie 1.5 eV above the saddle. No path was converged up to one of its minima, so a higher saddle may lie there. Its path ends far above the lowest product."}, {"member": "α-cristobalite SiO₂(101) with 4.9 F per nm²", "note": "F* + Ga(NMe₂)₃ → NMe₂* + GaF(NMe₂)₂. NMe₂ is dimethylamide. Ga goes to a terminal F of the same Si atom. In r²SCAN+rVV10 this path's own products lie 0.3 eV above the saddle. In r²SCAN+rVV10 another proposed path, which wasn't followed, has a saddle 0.2 eV lower. Its own record lists a doubt.", "r²SCAN+rVV10": 0.39, "HSE06-D3(BJ)": 0.34, "rev-vdW-DF2": 0.35, "RPBE": 0.57, "ωB97M-V": 0.36}, {"member": "β-Si₃N₄(0001) with 6.0 F and 6.0 NH per nm²", "note": "F* + Ga(NMe₂)₃ → NMe₂* + GaF(NMe₂)₂. NMe₂ is dimethylamide. Ga goes to a terminal F of the same Si atom. Its own record lists a doubt.", "r²SCAN+rVV10": 1.05, "HSE06-D3(BJ)": 1.17, "rev-vdW-DF2": 1.12, "RPBE": 2.02, "ωB97M-V": 1.01}, {"member": "β-ZrF₄(-111)", "note": "F* + Ga(NMe₂)₃ → NMe₂* + GaF(NMe₂)₂. NMe₂ is dimethylamide. Ga goes to a terminal F of the same Zr atom. The Ga–F bond is already made at the path's start, and its forming may have a barrier. In r²SCAN+rVV10 this path's own products lie 1.4 eV above the saddle.", "r²SCAN+rVV10": 0.71, "HSE06-D3(BJ)": 0.82, "rev-vdW-DF2": 0.8, "RPBE": 1.05}, {"member": "β-ZrF₄(100)", "note": "F* + Ga(NMe₂)₃ → NMe₂* + GaF(NMe₂)₂. NMe₂ is dimethylamide. Ga goes to a bridging F of the same Zr atom. The Ga–F bond is already made at the path's start, and its forming may have a barrier. The path starts after a move of one of the surface's F, whose barrier is unknown. In r²SCAN+rVV10 this path's own products lie 1.8 eV above the saddle. Its own record lists a doubt.", "r²SCAN+rVV10": 0.77, "HSE06-D3(BJ)": 0.84, "rev-vdW-DF2": 0.75, "RPBE": 0.85}, {"member": "β-ZrF₄(100) with one added ZrF₄ unit", "note": "F* + Ga(NMe₂)₃ → NMe₂* + GaF(NMe₂)₂. NMe₂ is dimethylamide. Ga goes to a bridging F of the same Zr atom. In r²SCAN+rVV10 this path's own products lie 1.3 eV above the saddle. Its starting surface lies 0.1 eV above its lowest form. Its own record lists a doubt.", "HSE06-D3(BJ)": 0.91, "rev-vdW-DF2": 0.82, "RPBE": 0.73}]}, {"quantity": "the largest rise on the whole way from the reactants to the products, any desorption included, in eV", "methods_and_checks": ["A model of a step in thermal atomic layer etching. Materials and reagents are varied systematically, so this pair needn't be a known or workable etch. A star marks what is bound to the surface. Each gas is the one written molecule, though some would condense or form dimers, as those of Al and Ga do strongly. Plane-wave PAW DFT on slabs in the DFT code, with no zero-point terms. A learned potential proposed the structures, r²SCAN+rVV10 converged them, and any other method is a single point on those. This sort missed our check against the temperatures at which chlorosilanes begin to exchange Cl for F on fluoride powders, which tests only an order. Over 14 cases, the path's highest point over the free reagent in r²SCAN+rVV10 put 16 of 22 like pairs (73%) in the measured order, where the mark was 75% and chance gives 50%. No other reagent or sort of surface was tested. Si(CH₃)₄, which doesn't react, lay above SiCl₄ on 5 of the 5 fluorides that have both values, where the mark was 5 of 6. No single step's measured barrier was found. RPBE has no dispersion term, so can put a state that dispersion binds, as it does a large adsorbed molecule, far too high. The methods' agreement is therefore also counted without it. A search with twice the effort and another seed led DFT to a highest saddle or a product over 0.1 eV lower in 8 of 28 repeated cases (by up to 1.19 eV), and to another sort of outcome in 3. On bare oxides alone, it found a lower one in 4 of 7. "], "members": [{"member": "GaF₃(01-12) at its fivefold site", "note": "F* + Ga(NMe₂)₃ → NMe₂* + GaF(NMe₂)₂. NMe₂ is dimethylamide. Ga goes to a terminal F that isn't bonded to that Ga atom. The Ga–F bond is already made at the path's start, and its forming may have a barrier. In r²SCAN+rVV10 this path's own products lie 1.8 eV above the saddle. Other bonds changed too, so its value isn't this step's."}, {"member": "HfF₄(100)", "note": "F* + Ga(NMe₂)₃ → NMe₂* + GaF(NMe₂)₂. NMe₂ is dimethylamide. Ga goes to a bridging F of the same Hf atom. The Ga–F bond is already made at the path's start, and its forming may have a barrier. The path starts after a move of one of the surface's F, whose barrier is unknown. In r²SCAN+rVV10 this path's own products lie 1.9 eV above the saddle. Its own record lists a doubt.", "r²SCAN+rVV10": 2.72, "HSE06-D3(BJ)": 2.39, "rev-vdW-DF2": 2.12, "RPBE": 0.86, "ωB97M-V": 2.77}, {"member": "InF₃(01-12)", "note": "F* + Ga(NMe₂)₃ → NMe₂* + GaF(NMe₂)₂. NMe₂ is dimethylamide. Ga goes to a bridging F that isn't bonded to that In atom. The Ga–F bond is already made at the path's start, and its forming may have a barrier. In r²SCAN+rVV10 this path's own products lie 2.6 eV above the saddle. In r²SCAN+rVV10 another proposed path, which the kept run didn't follow, has a saddle 1.4 eV lower. The gap all but closes on the way. Its path ends far above the lowest product."}, {"member": "LaF₃(0001)", "note": "F* + Ga(NMe₂)₃ → NMe₂* + GaF(NMe₂)₂. NMe₂ is dimethylamide. Ga goes to a bridging F that isn't bonded to that La atom. The Ga–F bond is already made at the path's start, and its forming may have a barrier. In r²SCAN+rVV10 this path's own products lie 1.4 eV above the saddle.", "r²SCAN+rVV10": 3.01, "HSE06-D3(BJ)": 2.98, "rev-vdW-DF2": 2.61, "RPBE": 1.87}, {"member": "LiF(100)", "note": "F* + Ga(NMe₂)₃ → NMe₂* + GaF(NMe₂)₂. NMe₂ is dimethylamide. Ga goes to a bridging F that isn't bonded to that Li atom. Its path ends far above the lowest product."}, {"member": "MgF₂(110)", "note": "F* + Ga(NMe₂)₃ → NMe₂* + GaF(NMe₂)₂. NMe₂ is dimethylamide. Ga goes to a bridging F that isn't bonded to that Mg atom. The Ga–F bond is already made at the path's start, and its forming may have a barrier. In r²SCAN+rVV10 this path's own products lie 2.1 eV above the saddle. DFT also followed a path whose top lies 0.27 eV lower. No path was converged up to one of its minima, so a higher saddle may lie there. Its own record lists a doubt.", "r²SCAN+rVV10": 4.05, "HSE06-D3(BJ)": 3.91, "rev-vdW-DF2": 3.6, "RPBE": 2.02, "ωB97M-V": 4.02}, {"member": "SnF₄(001)", "note": "F* + Ga(NMe₂)₃ → NMe₂* + GaF(NMe₂)₂. NMe₂ is dimethylamide. Ga goes to a terminal F of the same Sn atom. The gap all but closes on the way. No path was found."}, {"member": "ZnF₂(110)", "note": "F* + Ga(NMe₂)₃ → NMe₂* + GaF(NMe₂)₂. NMe₂ is dimethylamide. Ga goes to a bridging F that isn't bonded to that Zn atom. Its path ends far above the lowest product."}, {"member": "amorphous AlOF", "note": "F* + Ga(NMe₂)₃ → NMe₂* + GaF(NMe₂)₂. NMe₂ is dimethylamide. Ga goes to a bridging F of the same Al atom. No path was converged up to one of its minima, so a higher saddle may lie there. In r²SCAN+rVV10 another proposed path, which wasn't followed, has a saddle 0.7 eV lower. Its starting surface lies 0.2 eV above its lowest form. Its own record lists a doubt. It counts from the gas bound at another site.", "r²SCAN+rVV10": 3.49, "HSE06-D3(BJ)": 3.35, "rev-vdW-DF2": 3.25, "ωB97M-V": 3.49}, {"member": "amorphous Al₂O₃ with 7.2 F per nm²", "note": "F* + Ga(NMe₂)₃ → NMe₂* + GaF(NMe₂)₂. NMe₂ is dimethylamide. Ga goes to a terminal F that isn't bonded to that Al atom. In r²SCAN+rVV10 this path's own products lie 1.3 eV above the saddle. No path was converged up to one of its minima, so a higher saddle may lie there. It's on the prepared surface, which can rebuild to a lower form. Its path ends far above the lowest product."}, {"member": "amorphous HfO₂ with 6.7 F per nm²", "note": "F* + Ga(NMe₂)₃ → NMe₂* + GaF(NMe₂)₂. NMe₂ is dimethylamide. Ga goes to a terminal F of the same Hf atom. The Ga–F bond is already made at the path's start, and its forming may have a barrier. In r²SCAN+rVV10 this path's own products lie 1.0 eV above the saddle. No path was converged up to one of its minima, so a higher saddle may lie there. In r²SCAN+rVV10 another proposed path, which wasn't followed, has a saddle 0.9 eV lower. The whole face can rebuild to a lower form. Its path ends far above the lowest product."}, {"member": "amorphous SiO₂ with 4.1 F per nm²", "note": "F* + Ga(NMe₂)₃ → NMe₂* + GaF(NMe₂)₂. NMe₂ is dimethylamide. Ga goes to a terminal F of the same Si atom. In r²SCAN+rVV10 this path's own products lie 0.3 eV above the saddle. Other bonds have also changed by the path's end. It's on the prepared surface, which can rebuild to a lower form. Its own record lists a doubt.", "r²SCAN+rVV10": 1.25, "HSE06-D3(BJ)": 1.15, "rev-vdW-DF2": 0.96, "RPBE": 1.27, "ωB97M-V": 1.27}, {"member": "fluorinated bixbyite In₂O₃(111), with 3.4 F per nm²", "note": "F* + Ga(NMe₂)₃ → NMe₂* + GaF(NMe₂)₂. NMe₂ is dimethylamide. Ga goes to a bridging F that isn't bonded to that In atom. In r²SCAN+rVV10 this path's own products lie 2.1 eV above the saddle. No path was converged up to one of its minima, so a higher saddle may lie there. The gap all but closes on the way. Its path ends far above the lowest product."}, {"member": "fluorinated monoclinic HfO₂(-111), with 18.3 F per nm²", "note": "No reliable value was found."}, {"member": "fluorinated monoclinic ZrO₂(-111), with 18.0 F per nm²", "note": "No reliable value was found."}, {"member": "fluorinated wurtzite ZnO(10-10), with 11.9 F per nm²", "note": "F* + Ga(NMe₂)₃ → NMe₂* + GaF(NMe₂)₂. NMe₂ is dimethylamide. Ga goes to a bridging F of the same Zn atom. The Ga–F bond is already made at the path's start, and its forming may have a barrier. In r²SCAN+rVV10 this path's own products lie 0.2 eV above the saddle. It's on the prepared surface, which can rebuild to a lower form. The gap all but closes on the way. A deeper bound state was found, whose energy is in doubt."}, {"member": "fluorinated α-Al₂O₃(0001), with 10.2 F per nm²", "note": "F* + Ga(NMe₂)₃ → NMe₂* + GaF(NMe₂)₂. NMe₂ is dimethylamide. Ga goes to a terminal F of the same Al atom. The Ga–F bond is already made at the path's start, and its forming may have a barrier. In r²SCAN+rVV10 this path's own products lie 0.8 eV above the saddle. It's on the prepared surface, which can rebuild to a lower form. Its own record lists a doubt.", "r²SCAN+rVV10": 2.47, "HSE06-D3(BJ)": 2.29, "rev-vdW-DF2": 1.97, "RPBE": 1.12, "ωB97M-V": 2.46}, {"member": "fluorinated α-Al₂O₃(0001), with 15.3 F per nm²", "note": "F* + Ga(NMe₂)₃ → NMe₂* + GaF(NMe₂)₂. NMe₂ is dimethylamide. Ga goes to a bridging F of the same Al atom. The path also pulls the metal atom from its site. Its path ends far above the lowest product."}, {"member": "fluorinated β-Ga₂O₃(010), with 11.6 F per nm²", "note": "F* + Ga(NMe₂)₃ → NMe₂* + GaF(NMe₂)₂. NMe₂ is dimethylamide. Ga goes to a bridging F of the same Ga atom. The Ga–F bond is already made at the path's start, and its forming may have a barrier. In r²SCAN+rVV10 this path's own products lie 1.2 eV above the saddle. No path was converged up to one of its minima, so a higher saddle may lie there. It's on the prepared surface, which can rebuild to a lower form. In r²SCAN+rVV10 it is the leaving molecule's desorption (with any later settling of the surface), after the exchange, from the most strongly bound state that was found, into which no path was calculated. Along the path alone it's 2.71 eV. Its own record lists a doubt. ", "HSE06-D3(BJ)": 2.81, "rev-vdW-DF2": 2.47, "RPBE": 1.43}, {"member": "α-AlF₃(01-12) at its fivefold site", "note": "F* + Ga(NMe₂)₃ → NMe₂* + GaF(NMe₂)₂. NMe₂ is dimethylamide. Ga goes to a terminal F that isn't bonded to that Al atom. The Ga–F bond is already made at the path's start, and its forming may have a barrier. In r²SCAN+rVV10 this path's own products lie 2.4 eV above the saddle. Other bonds changed too, so its value isn't this step's."}, {"member": "α-AlF₃(01-12) at its sixfold site", "note": "F* + Ga(NMe₂)₃ → NMe₂* + GaF(NMe₂)₂. NMe₂ is dimethylamide. Ga goes to a bridging F of the same Al atom. In r²SCAN+rVV10 this path's own products lie 2.1 eV above the saddle. It runs up to products 0.2 eV above their lowest form. Its own record lists a doubt.", "r²SCAN+rVV10": 4.05, "HSE06-D3(BJ)": 3.74, "rev-vdW-DF2": 3.39, "RPBE": 1.69, "ωB97M-V": 3.95}, {"member": "α-AlF₃(01-12) with one added AlF₃ unit", "note": "F* + Ga(NMe₂)₃ → NMe₂* + GaF(NMe₂)₂. NMe₂ is dimethylamide. Ga goes to a bridging F of the same Al atom. In r²SCAN+rVV10 this path's own products lie 1.5 eV above the saddle. No path was converged up to one of its minima, so a higher saddle may lie there. Its path ends far above the lowest product."}, {"member": "α-cristobalite SiO₂(101) with 4.9 F per nm²", "note": "F* + Ga(NMe₂)₃ → NMe₂* + GaF(NMe₂)₂. NMe₂ is dimethylamide. Ga goes to a terminal F of the same Si atom. In r²SCAN+rVV10 this path's own products lie 0.3 eV above the saddle. In r²SCAN+rVV10 another proposed path, which wasn't followed, has a saddle 0.2 eV lower. Its own record lists a doubt.", "r²SCAN+rVV10": 0.69, "HSE06-D3(BJ)": 0.68, "rev-vdW-DF2": 0.54, "RPBE": 0.99, "ωB97M-V": 0.71}, {"member": "β-Si₃N₄(0001) with 6.0 F and 6.0 NH per nm²", "note": "F* + Ga(NMe₂)₃ → NMe₂* + GaF(NMe₂)₂. NMe₂ is dimethylamide. Ga goes to a terminal F of the same Si atom. Its own record lists a doubt.", "r²SCAN+rVV10": 1.05, "HSE06-D3(BJ)": 1.17, "rev-vdW-DF2": 1.12, "RPBE": 2.52, "ωB97M-V": 1.01}, {"member": "β-ZrF₄(-111)", "note": "F* + Ga(NMe₂)₃ → NMe₂* + GaF(NMe₂)₂. NMe₂ is dimethylamide. Ga goes to a terminal F of the same Zr atom. The Ga–F bond is already made at the path's start, and its forming may have a barrier. In r²SCAN+rVV10 this path's own products lie 1.4 eV above the saddle.", "r²SCAN+rVV10": 2.11, "HSE06-D3(BJ)": 1.91, "rev-vdW-DF2": 1.7, "RPBE": 1.14}, {"member": "β-ZrF₄(100)", "note": "F* + Ga(NMe₂)₃ → NMe₂* + GaF(NMe₂)₂. NMe₂ is dimethylamide. Ga goes to a bridging F of the same Zr atom. The Ga–F bond is already made at the path's start, and its forming may have a barrier. The path starts after a move of one of the surface's F, whose barrier is unknown. In r²SCAN+rVV10 this path's own products lie 1.8 eV above the saddle. Its own record lists a doubt.", "r²SCAN+rVV10": 2.54, "HSE06-D3(BJ)": 2.22, "rev-vdW-DF2": 1.98, "RPBE": 0.95}, {"member": "β-ZrF₄(100) with one added ZrF₄ unit", "note": "F* + Ga(NMe₂)₃ → NMe₂* + GaF(NMe₂)₂. NMe₂ is dimethylamide. Ga goes to a bridging F of the same Zr atom. In r²SCAN+rVV10 this path's own products lie 1.3 eV above the saddle. Its rise runs up to a product that has a lower form."}]}, {"quantity": "the saddle's energy from the gas, in eV", "methods_and_checks": ["A model of a step in thermal atomic layer etching. Materials and reagents are varied systematically, so this pair needn't be a known or workable etch. A star marks what is bound to the surface. Each gas is the one written molecule, though some would condense or form dimers, as those of Al and Ga do strongly. Plane-wave PAW DFT on slabs in the DFT code, with no zero-point terms. A learned potential proposed the structures, r²SCAN+rVV10 converged them, and any other method is a single point on those. This sort missed our check against the temperatures at which chlorosilanes begin to exchange Cl for F on fluoride powders, which tests only an order. Over 14 cases, the path's highest point over the free reagent in r²SCAN+rVV10 put 16 of 22 like pairs (73%) in the measured order, where the mark was 75% and chance gives 50%. No other reagent or sort of surface was tested. Si(CH₃)₄, which doesn't react, lay above SiCl₄ on 5 of the 5 fluorides that have both values, where the mark was 5 of 6. No single step's measured barrier was found. RPBE has no dispersion term, so can put a state that dispersion binds, as it does a large adsorbed molecule, far too high. The methods' agreement is therefore also counted without it. A search with twice the effort and another seed led DFT to a highest saddle or a product over 0.1 eV lower in 8 of 28 repeated cases (by up to 1.19 eV), and to another sort of outcome in 3. On bare oxides alone, it found a lower one in 4 of 7. "], "members": [{"member": "GaF₃(01-12) at its fivefold site", "note": "F* + Ga(NMe₂)₃ → NMe₂* + GaF(NMe₂)₂. NMe₂ is dimethylamide. Ga goes to a terminal F that isn't bonded to that Ga atom. The Ga–F bond is already made at the path's start, and its forming may have a barrier. In r²SCAN+rVV10 this path's own products lie 1.8 eV above the saddle. Its own record lists a doubt. Its saddle is very loose, or another motion's.", "r²SCAN+rVV10": -2.3, "HSE06-D3(BJ)": -1.86, "rev-vdW-DF2": -1.77, "RPBE": 0.41}, {"member": "HfF₄(100)", "note": "F* + Ga(NMe₂)₃ → NMe₂* + GaF(NMe₂)₂. NMe₂ is dimethylamide. Ga goes to a bridging F of the same Hf atom. The Ga–F bond is already made at the path's start, and its forming may have a barrier. The path starts after a move of one of the surface's F, whose barrier is unknown. In r²SCAN+rVV10 this path's own products lie 1.9 eV above the saddle. Its own record lists a doubt.", "r²SCAN+rVV10": -1.97, "HSE06-D3(BJ)": -1.6, "rev-vdW-DF2": -1.35, "RPBE": 0.86, "ωB97M-V": -1.99}, {"member": "InF₃(01-12)", "note": "F* + Ga(NMe₂)₃ → NMe₂* + GaF(NMe₂)₂. NMe₂ is dimethylamide. Ga goes to a bridging F that isn't bonded to that In atom. The Ga–F bond is already made at the path's start, and its forming may have a barrier. In r²SCAN+rVV10 this path's own products lie 2.6 eV above the saddle. In r²SCAN+rVV10 another proposed path, which the kept run didn't follow, has a saddle 1.4 eV lower. The gap all but closes on the way. Its path's highest saddle is another motion's."}, {"member": "LaF₃(0001)", "note": "F* + Ga(NMe₂)₃ → NMe₂* + GaF(NMe₂)₂. NMe₂ is dimethylamide. Ga goes to a bridging F that isn't bonded to that La atom. The Ga–F bond is already made at the path's start, and its forming may have a barrier. In r²SCAN+rVV10 this path's own products lie 1.4 eV above the saddle.", "r²SCAN+rVV10": -0.21, "HSE06-D3(BJ)": -0.2, "rev-vdW-DF2": 0.13, "RPBE": 1.87, "ωB97M-V": -0.15}, {"member": "LiF(100)", "note": "F* + Ga(NMe₂)₃ → NMe₂* + GaF(NMe₂)₂. NMe₂ is dimethylamide. Ga goes to a bridging F that isn't bonded to that Li atom. The path rises with no saddle."}, {"member": "MgF₂(110)", "note": "F* + Ga(NMe₂)₃ → NMe₂* + GaF(NMe₂)₂. NMe₂ is dimethylamide. Ga goes to a bridging F that isn't bonded to that Mg atom. The Ga–F bond is already made at the path's start, and its forming may have a barrier. In r²SCAN+rVV10 this path's own products lie 2.1 eV above the saddle. DFT also followed a path whose top lies 0.27 eV lower. No path was converged up to one of its minima, so a higher saddle may lie there. Its own record lists a doubt.", "r²SCAN+rVV10": -0.39, "HSE06-D3(BJ)": -0.3, "rev-vdW-DF2": -0.04, "RPBE": 1.61, "ωB97M-V": -0.31}, {"member": "SnF₄(001)", "note": "F* + Ga(NMe₂)₃ → NMe₂* + GaF(NMe₂)₂. NMe₂ is dimethylamide. Ga goes to a terminal F of the same Sn atom. The gap all but closes on the way. No path was found."}, {"member": "ZnF₂(110)", "note": "F* + Ga(NMe₂)₃ → NMe₂* + GaF(NMe₂)₂. NMe₂ is dimethylamide. Ga goes to a bridging F that isn't bonded to that Zn atom. The path rises with no saddle."}, {"member": "amorphous AlOF", "note": "F* + Ga(NMe₂)₃ → NMe₂* + GaF(NMe₂)₂. NMe₂ is dimethylamide. Ga goes to a bridging F of the same Al atom. No path was converged up to one of its minima, so a higher saddle may lie there. In r²SCAN+rVV10 another proposed path, which wasn't followed, has a saddle 0.7 eV lower. Its starting surface lies 0.2 eV above its lowest form. Its own record lists a doubt.", "r²SCAN+rVV10": -0.06, "HSE06-D3(BJ)": 0.0, "rev-vdW-DF2": 0.18, "RPBE": 1.9, "ωB97M-V": -0.13}, {"member": "amorphous Al₂O₃ with 7.2 F per nm²", "note": "No reliable value was found."}, {"member": "amorphous HfO₂ with 6.7 F per nm²", "note": "F* + Ga(NMe₂)₃ → NMe₂* + GaF(NMe₂)₂. NMe₂ is dimethylamide. Ga goes to a terminal F of the same Hf atom. The Ga–F bond is already made at the path's start, and its forming may have a barrier. In r²SCAN+rVV10 this path's own products lie 1.0 eV above the saddle. No path was converged up to one of its minima, so a higher saddle may lie there. In r²SCAN+rVV10 another proposed path, which wasn't followed, has a saddle 0.9 eV lower. The whole face can rebuild to a lower form. Its starting surface lies 0.2 eV above its lowest form. Its own record lists a doubt.", "r²SCAN+rVV10": -0.64, "HSE06-D3(BJ)": -0.51, "rev-vdW-DF2": -0.27, "RPBE": 1.15, "ωB97M-V": -0.6}, {"member": "amorphous SiO₂ with 4.1 F per nm²", "note": "F* + Ga(NMe₂)₃ → NMe₂* + GaF(NMe₂)₂. NMe₂ is dimethylamide. Ga goes to a terminal F of the same Si atom. In r²SCAN+rVV10 this path's own products lie 0.3 eV above the saddle. Other bonds have also changed by the path's end. It's on the prepared surface, which can rebuild to a lower form. Its own record lists a doubt.", "r²SCAN+rVV10": -0.23, "HSE06-D3(BJ)": -0.19, "rev-vdW-DF2": -0.11, "RPBE": 1.27, "ωB97M-V": -0.27}, {"member": "fluorinated bixbyite In₂O₃(111), with 3.4 F per nm²", "note": "F* + Ga(NMe₂)₃ → NMe₂* + GaF(NMe₂)₂. NMe₂ is dimethylamide. Ga goes to a bridging F that isn't bonded to that In atom. In r²SCAN+rVV10 this path's own products lie 2.1 eV above the saddle. No path was converged up to one of its minima, so a higher saddle may lie there. The gap all but closes on the way. Its path ends far above the lowest product."}, {"member": "fluorinated monoclinic HfO₂(-111), with 18.3 F per nm²", "note": "F* + Ga(NMe₂)₃ → NMe₂* + GaF(NMe₂)₂. NMe₂ is dimethylamide. Ga goes to a terminal F of the same Hf atom. The Ga–F bond is already made at the path's start, and its forming may have a barrier. In r²SCAN+rVV10 this path's own products lie 1.0 eV above the saddle. No path was converged up to one of its minima, so a higher saddle may lie there. In r²SCAN+rVV10 another proposed path, which wasn't followed, has a saddle 0.6 eV lower. It's on the prepared surface, which can rebuild to a lower form. Its own record lists a doubt.", "r²SCAN+rVV10": -0.54, "HSE06-D3(BJ)": -0.75, "rev-vdW-DF2": -0.47, "RPBE": 0.42}, {"member": "fluorinated monoclinic ZrO₂(-111), with 18.0 F per nm²", "note": "F* + Ga(NMe₂)₃ → NMe₂* + GaF(NMe₂)₂. NMe₂ is dimethylamide. Ga goes to a terminal F of the same Zr atom. The Ga–F bond is already made at the path's start, and its forming may have a barrier. In r²SCAN+rVV10 this path's own products lie 0.9 eV above the saddle. No path was converged up to one of its minima, so a higher saddle may lie there. It's on the prepared surface, which can rebuild to a lower form. Its own record lists a doubt. ", "r²SCAN+rVV10": -0.51, "HSE06-D3(BJ)": -0.72, "rev-vdW-DF2": -0.45, "RPBE": 0.52}, {"member": "fluorinated wurtzite ZnO(10-10), with 11.9 F per nm²", "note": "F* + Ga(NMe₂)₃ → NMe₂* + GaF(NMe₂)₂. NMe₂ is dimethylamide. Ga goes to a bridging F of the same Zn atom. The Ga–F bond is already made at the path's start, and its forming may have a barrier. In r²SCAN+rVV10 this path's own products lie 0.2 eV above the saddle. It's on the prepared surface, which can rebuild to a lower form. The gap all but closes on the way. Its own record lists a doubt.", "r²SCAN+rVV10": -0.91, "HSE06-D3(BJ)": -0.4, "rev-vdW-DF2": -0.4, "RPBE": 2.04}, {"member": "fluorinated α-Al₂O₃(0001), with 10.2 F per nm²", "note": "F* + Ga(NMe₂)₃ → NMe₂* + GaF(NMe₂)₂. NMe₂ is dimethylamide. Ga goes to a terminal F of the same Al atom. The Ga–F bond is already made at the path's start, and its forming may have a barrier. In r²SCAN+rVV10 this path's own products lie 0.8 eV above the saddle. It's on the prepared surface, which can rebuild to a lower form. Its path's highest saddle is another motion's."}, {"member": "fluorinated α-Al₂O₃(0001), with 15.3 F per nm²", "note": "F* + Ga(NMe₂)₃ → NMe₂* + GaF(NMe₂)₂. NMe₂ is dimethylamide. Ga goes to a bridging F of the same Al atom. The path also pulls the metal atom from its site. Its path ends far above the lowest product."}, {"member": "fluorinated β-Ga₂O₃(010), with 11.6 F per nm²", "note": "F* + Ga(NMe₂)₃ → NMe₂* + GaF(NMe₂)₂. NMe₂ is dimethylamide. Ga goes to a bridging F of the same Ga atom. The Ga–F bond is already made at the path's start, and its forming may have a barrier. In r²SCAN+rVV10 this path's own products lie 1.2 eV above the saddle. No path was converged up to one of its minima, so a higher saddle may lie there. It's on the prepared surface, which can rebuild to a lower form. Its own record lists a doubt.", "r²SCAN+rVV10": -2.45, "HSE06-D3(BJ)": -2.17, "rev-vdW-DF2": -1.93, "RPBE": 0.25}, {"member": "α-AlF₃(01-12) at its fivefold site", "note": "F* + Ga(NMe₂)₃ → NMe₂* + GaF(NMe₂)₂. NMe₂ is dimethylamide. Ga goes to a terminal F that isn't bonded to that Al atom. The Ga–F bond is already made at the path's start, and its forming may have a barrier. In r²SCAN+rVV10 this path's own products lie 2.4 eV above the saddle. Its path's highest saddle is another motion's."}, {"member": "α-AlF₃(01-12) at its sixfold site", "note": "F* + Ga(NMe₂)₃ → NMe₂* + GaF(NMe₂)₂. NMe₂ is dimethylamide. Ga goes to a bridging F of the same Al atom. In r²SCAN+rVV10 this path's own products lie 2.1 eV above the saddle. Its path's highest saddle is another motion's."}, {"member": "α-AlF₃(01-12) with one added AlF₃ unit", "note": "F* + Ga(NMe₂)₃ → NMe₂* + GaF(NMe₂)₂. NMe₂ is dimethylamide. Ga goes to a bridging F of the same Al atom. In r²SCAN+rVV10 this path's own products lie 1.5 eV above the saddle. No path was converged up to one of its minima, so a higher saddle may lie there. Its path ends far above the lowest product."}, {"member": "α-cristobalite SiO₂(101) with 4.9 F per nm²", "note": "F* + Ga(NMe₂)₃ → NMe₂* + GaF(NMe₂)₂. NMe₂ is dimethylamide. Ga goes to a terminal F of the same Si atom. In r²SCAN+rVV10 this path's own products lie 0.3 eV above the saddle. In r²SCAN+rVV10 another proposed path, which wasn't followed, has a saddle 0.2 eV lower. Its own record lists a doubt.", "r²SCAN+rVV10": -0.3, "HSE06-D3(BJ)": -0.27, "rev-vdW-DF2": -0.14, "RPBE": 0.99, "ωB97M-V": -0.36}, {"member": "β-Si₃N₄(0001) with 6.0 F and 6.0 NH per nm²", "note": "F* + Ga(NMe₂)₃ → NMe₂* + GaF(NMe₂)₂. NMe₂ is dimethylamide. Ga goes to a terminal F of the same Si atom. Its own record lists a doubt.", "r²SCAN+rVV10": 0.36, "HSE06-D3(BJ)": 0.43, "rev-vdW-DF2": 0.57, "RPBE": 2.52, "ωB97M-V": 0.25}, {"member": "β-ZrF₄(-111)", "note": "F* + Ga(NMe₂)₃ → NMe₂* + GaF(NMe₂)₂. NMe₂ is dimethylamide. Ga goes to a terminal F of the same Zr atom. The Ga–F bond is already made at the path's start, and its forming may have a barrier. In r²SCAN+rVV10 this path's own products lie 1.4 eV above the saddle.", "r²SCAN+rVV10": -1.35, "HSE06-D3(BJ)": -1.03, "rev-vdW-DF2": -0.82, "RPBE": 1.14}, {"member": "β-ZrF₄(100)", "note": "F* + Ga(NMe₂)₃ → NMe₂* + GaF(NMe₂)₂. NMe₂ is dimethylamide. Ga goes to a bridging F of the same Zr atom. The Ga–F bond is already made at the path's start, and its forming may have a barrier. The path starts after a move of one of the surface's F, whose barrier is unknown. In r²SCAN+rVV10 this path's own products lie 1.8 eV above the saddle. Its own record lists a doubt.", "r²SCAN+rVV10": -1.87, "HSE06-D3(BJ)": -1.5, "rev-vdW-DF2": -1.27, "RPBE": 0.95}, {"member": "β-ZrF₄(100) with one added ZrF₄ unit", "note": "F* + Ga(NMe₂)₃ → NMe₂* + GaF(NMe₂)₂. NMe₂ is dimethylamide. Ga goes to a bridging F of the same Zr atom. In r²SCAN+rVV10 this path's own products lie 1.3 eV above the saddle. Its starting surface lies 0.1 eV above its lowest form. Its own record lists a doubt.", "r²SCAN+rVV10": -1.33, "HSE06-D3(BJ)": -1.02, "rev-vdW-DF2": -0.85, "RPBE": 0.99}], "agreement": {"margin": 0.03, "all methods but RPBE": {"on_each_member's_sign": {"agree": 14, "disagree": 2}, "on_each_pair's_order": {"agree": 108, "disagree": 7, "too_close_to_tell": 5}}, "all methods": {"on_each_member's_sign": {"agree": 1, "disagree": 15}, "on_each_pair's_order": {"agree": 90, "disagree": 22, "too_close_to_tell": 8}}, "HSE06-D3(BJ) against r²SCAN+rVV10": {"on_each_member's_sign": {"agree": 15, "disagree": 0, "too_close_to_tell": 1}, "on_each_pair's_order": {"agree": 111, "disagree": 5, "too_close_to_tell": 4}, "mean_difference": 0.163, "mean_absolute_difference_as_percent_of_the_mean_size": 22.4, "mean_absolute_difference_in_changes_between_members_as_percent_of_their_mean_size": 25.4}, "rev-vdW-DF2 against r²SCAN+rVV10": {"on_each_member's_sign": {"agree": 14, "disagree": 2}, "on_each_pair's_order": {"agree": 110, "disagree": 6, "too_close_to_tell": 4}, "mean_difference": 0.357, "mean_absolute_difference_as_percent_of_the_mean_size": 37.0, "mean_absolute_difference_in_changes_between_members_as_percent_of_their_mean_size": 22.8}, "ωB97M-V against r²SCAN+rVV10": {"on_each_member's_sign": {"agree": 8, "disagree": 0}, "on_each_pair's_order": {"agree": 25, "disagree": 1, "too_close_to_tell": 2}, "mean_difference": -0.015, "mean_absolute_difference_as_percent_of_the_mean_size": 11.5, "mean_absolute_difference_in_changes_between_members_as_percent_of_their_mean_size": 11.6}, "RPBE against r²SCAN+rVV10": {"on_each_member's_sign": {"agree": 1, "disagree": 15}, "on_each_pair's_order": {"agree": 91, "disagree": 22, "too_close_to_tell": 7}, "mean_difference": 2.1, "mean_absolute_difference_as_percent_of_the_mean_size": 217.8, "mean_absolute_difference_in_changes_between_members_as_percent_of_their_mean_size": 76.7}}}, {"quantity": "the adsorption energy, in eV", "methods_and_checks": ["A model of a step in thermal atomic layer etching. Materials and reagents are varied systematically, so this pair needn't be a known or workable etch. A star marks what is bound to the surface. Each gas is the one written molecule, though some would condense or form dimers, as those of Al and Ga do strongly. Plane-wave PAW DFT on slabs in the DFT code, with no zero-point terms. A learned potential proposed the structures, r²SCAN+rVV10 converged them, and any other method is a single point on those. This sort missed our check against the temperatures at which chlorosilanes begin to exchange Cl for F on fluoride powders, which tests only an order. Over 14 cases, the path's highest point over the free reagent in r²SCAN+rVV10 put 16 of 22 like pairs (73%) in the measured order, where the mark was 75% and chance gives 50%. No other reagent or sort of surface was tested. Si(CH₃)₄, which doesn't react, lay above SiCl₄ on 5 of the 5 fluorides that have both values, where the mark was 5 of 6. No single step's measured barrier was found. RPBE has no dispersion term, so can put a state that dispersion binds, as it does a large adsorbed molecule, far too high. The methods' agreement is therefore also counted without it. A search with twice the effort and another seed led DFT to a highest saddle or a product over 0.1 eV lower in 8 of 28 repeated cases (by up to 1.19 eV), and to another sort of outcome in 3. On bare oxides alone, it found a lower one in 4 of 7. "], "members": [{"member": "GaF₃(01-12) at its fivefold site", "note": "F* + Ga(NMe₂)₃ → NMe₂* + GaF(NMe₂)₂. NMe₂ is dimethylamide. The gas is bound as an adduct, by its Ga to the surface's F. Its own record lists a doubt.", "r²SCAN+rVV10": -3.64, "HSE06-D3(BJ)": -3.15, "rev-vdW-DF2": -2.88, "RPBE": -0.32}, {"member": "HfF₄(100)", "note": "F* + Ga(NMe₂)₃ → NMe₂* + GaF(NMe₂)₂. NMe₂ is dimethylamide. The gas is bound as an adduct, by its Ga to the surface's F. Its own record lists a doubt.", "r²SCAN+rVV10": -2.77, "HSE06-D3(BJ)": -2.45, "rev-vdW-DF2": -2.12, "RPBE": 0.02, "ωB97M-V": -2.78}, {"member": "InF₃(01-12)", "note": "F* + Ga(NMe₂)₃ → NMe₂* + GaF(NMe₂)₂. NMe₂ is dimethylamide. The gas is bound as an adduct, by its Ga to the surface's F. The gap all but closes on the way. Its own record lists a doubt.", "r²SCAN+rVV10": -3.05, "HSE06-D3(BJ)": -2.92, "rev-vdW-DF2": -2.76, "RPBE": -1.01}, {"member": "LaF₃(0001)", "note": "F* + Ga(NMe₂)₃ → NMe₂* + GaF(NMe₂)₂. NMe₂ is dimethylamide. The gas is bound as an adduct, by its Ga to the surface's F.", "r²SCAN+rVV10": -1.86, "HSE06-D3(BJ)": -1.9, "rev-vdW-DF2": -1.45, "RPBE": 0.34, "ωB97M-V": -1.9}, {"member": "LiF(100)", "note": "F* + Ga(NMe₂)₃ → NMe₂* + GaF(NMe₂)₂. NMe₂ is dimethylamide. The gas is bound as an adduct, by its Ga to the surface's F. Its own record lists a doubt.", "r²SCAN+rVV10": -1.11, "HSE06-D3(BJ)": -1.41, "rev-vdW-DF2": -0.78, "RPBE": 0.61, "ωB97M-V": -1.09}, {"member": "MgF₂(110)", "note": "F* + Ga(NMe₂)₃ → NMe₂* + GaF(NMe₂)₂. NMe₂ is dimethylamide. Its own record lists a doubt.", "r²SCAN+rVV10": -2.29, "HSE06-D3(BJ)": -2.2, "rev-vdW-DF2": -1.87, "RPBE": 0.07, "ωB97M-V": -2.3}, {"member": "SnF₄(001)", "note": "F* + Ga(NMe₂)₃ → NMe₂* + GaF(NMe₂)₂. NMe₂ is dimethylamide. The gas is bound as an adduct, by its Ga to the surface's F. The gap all but closes on the way. HSE06-D3(BJ) is less sure here. Its own record lists a doubt.", "r²SCAN+rVV10": -2.22, "HSE06-D3(BJ)": -1.67, "rev-vdW-DF2": -2.15, "RPBE": -0.32}, {"member": "ZnF₂(110)", "note": "F* + Ga(NMe₂)₃ → NMe₂* + GaF(NMe₂)₂. NMe₂ is dimethylamide. The gas is bound as an adduct, by its Ga to the surface's F. Its own record lists a doubt.", "r²SCAN+rVV10": -2.94, "HSE06-D3(BJ)": -2.55, "rev-vdW-DF2": -2.41, "RPBE": -0.18}, {"member": "amorphous AlOF", "note": "F* + Ga(NMe₂)₃ → NMe₂* + GaF(NMe₂)₂. NMe₂ is dimethylamide. The gas is bound as an adduct, by its Ga to the surface's F. Its starting surface lies 0.2 eV above its lowest form. Its own record lists a doubt.", "r²SCAN+rVV10": -3.47, "HSE06-D3(BJ)": -3.35, "RPBE": -1.19, "ωB97M-V": -3.53}, {"member": "amorphous Al₂O₃ with 7.2 F per nm²", "note": "No reliable value was found."}, {"member": "amorphous HfO₂ with 6.7 F per nm²", "note": "F* + Ga(NMe₂)₃ → NMe₂* + GaF(NMe₂)₂. NMe₂ is dimethylamide. The gas is bound as an adduct, by its Ga to the surface's F. The whole face can rebuild to a lower form. Its starting surface lies 0.2 eV above its lowest form. Its own record lists a doubt.", "r²SCAN+rVV10": -2.51, "HSE06-D3(BJ)": -2.43, "rev-vdW-DF2": -2.01, "RPBE": -0.3, "ωB97M-V": -2.56}, {"member": "amorphous SiO₂ with 4.1 F per nm²", "note": "F* + Ga(NMe₂)₃ → NMe₂* + GaF(NMe₂)₂. NMe₂ is dimethylamide. The gas is bound as an adduct, by its Ga to the surface's F. A ligand has all but passed to the surface. It's on the prepared surface, which can rebuild to a lower form. Its own record lists a doubt.", "r²SCAN+rVV10": -1.23, "HSE06-D3(BJ)": -1.19, "rev-vdW-DF2": -0.98, "RPBE": 0.59, "ωB97M-V": -1.3}, {"member": "fluorinated bixbyite In₂O₃(111), with 3.4 F per nm²", "note": "F* + Ga(NMe₂)₃ → NMe₂* + GaF(NMe₂)₂. NMe₂ is dimethylamide. The gas is bound as an adduct, by its Ga to the surface's F. The gap all but closes on the way. Its own record lists a doubt.", "HSE06-D3(BJ)": -3.04, "rev-vdW-DF2": -2.45, "RPBE": -0.4}, {"member": "fluorinated monoclinic HfO₂(-111), with 18.3 F per nm²", "note": "No reliable value was found."}, {"member": "fluorinated monoclinic ZrO₂(-111), with 18.0 F per nm²", "note": "No reliable value was found."}, {"member": "fluorinated wurtzite ZnO(10-10), with 11.9 F per nm²", "note": "F* + Ga(NMe₂)₃ → NMe₂* + GaF(NMe₂)₂. NMe₂ is dimethylamide. The gas is bound as an adduct, by its Ga to the surface's F. It's on the prepared surface, which can rebuild to a lower form. The gap all but closes on the way. Its own record lists a doubt.", "r²SCAN+rVV10": -2.48, "HSE06-D3(BJ)": -2.15, "rev-vdW-DF2": -1.96, "RPBE": 0.26}, {"member": "fluorinated α-Al₂O₃(0001), with 10.2 F per nm²", "note": "F* + Ga(NMe₂)₃ → NMe₂* + GaF(NMe₂)₂. NMe₂ is dimethylamide. The gas is bound as an adduct, by its Ga to the surface's F. It's on the prepared surface, which can rebuild to a lower form. Its own record lists a doubt.", "r²SCAN+rVV10": -2.39, "HSE06-D3(BJ)": -2.3, "rev-vdW-DF2": -1.91, "RPBE": -0.13, "ωB97M-V": -2.43}, {"member": "fluorinated α-Al₂O₃(0001), with 15.3 F per nm²", "note": "F* + Ga(NMe₂)₃ → NMe₂* + GaF(NMe₂)₂. NMe₂ is dimethylamide. Its own record lists a doubt.", "r²SCAN+rVV10": -0.65, "HSE06-D3(BJ)": -0.79, "rev-vdW-DF2": -0.54, "RPBE": 0.5, "ωB97M-V": -0.72}, {"member": "fluorinated β-Ga₂O₃(010), with 11.6 F per nm²", "note": "F* + Ga(NMe₂)₃ → NMe₂* + GaF(NMe₂)₂. NMe₂ is dimethylamide. The gas is bound as an adduct, by its Ga to the surface's F. It's on the prepared surface, which can rebuild to a lower form. Its own record lists a doubt.", "r²SCAN+rVV10": -3.93, "HSE06-D3(BJ)": -3.7, "rev-vdW-DF2": -3.37, "RPBE": -1.18}, {"member": "α-AlF₃(01-12) at its fivefold site", "note": "F* + Ga(NMe₂)₃ → NMe₂* + GaF(NMe₂)₂. NMe₂ is dimethylamide. The gas is bound as an adduct, by its Ga to the surface's F. Its own record lists a doubt.", "r²SCAN+rVV10": -3.5, "HSE06-D3(BJ)": -3.15, "rev-vdW-DF2": -2.87, "RPBE": -0.49}, {"member": "α-AlF₃(01-12) at its sixfold site", "note": "F* + Ga(NMe₂)₃ → NMe₂* + GaF(NMe₂)₂. NMe₂ is dimethylamide. The gas is bound as an adduct, by its Ga to the surface's F. Its own record lists a doubt.", "r²SCAN+rVV10": -3.5, "HSE06-D3(BJ)": -3.15, "rev-vdW-DF2": -2.86, "RPBE": -0.48, "ωB97M-V": -3.46}, {"member": "α-AlF₃(01-12) with one added AlF₃ unit", "note": "F* + Ga(NMe₂)₃ → NMe₂* + GaF(NMe₂)₂. NMe₂ is dimethylamide. The gas is bound as an adduct, by its Ga to the surface's F. Its own record lists a doubt.", "r²SCAN+rVV10": -3.43, "HSE06-D3(BJ)": -3.07, "rev-vdW-DF2": -2.72, "RPBE": -0.26, "ωB97M-V": -3.39}, {"member": "α-cristobalite SiO₂(101) with 4.9 F per nm²", "note": "F* + Ga(NMe₂)₃ → NMe₂* + GaF(NMe₂)₂. NMe₂ is dimethylamide. The gas is bound as an adduct, by its Ga to the surface's F. Its own record lists a doubt.", "r²SCAN+rVV10": -0.69, "HSE06-D3(BJ)": -0.61, "rev-vdW-DF2": -0.49, "RPBE": 0.93, "ωB97M-V": -0.72}, {"member": "β-Si₃N₄(0001) with 6.0 F and 6.0 NH per nm²", "note": "F* + Ga(NMe₂)₃ → NMe₂* + GaF(NMe₂)₂. NMe₂ is dimethylamide. Its own record lists a doubt.", "r²SCAN+rVV10": -0.69, "HSE06-D3(BJ)": -0.75, "rev-vdW-DF2": -0.55, "RPBE": 0.49, "ωB97M-V": -0.76}, {"member": "β-ZrF₄(-111)", "note": "F* + Ga(NMe₂)₃ → NMe₂* + GaF(NMe₂)₂. NMe₂ is dimethylamide. The gas is bound as an adduct, by its Ga to the surface's F.", "r²SCAN+rVV10": -2.06, "HSE06-D3(BJ)": -1.86, "rev-vdW-DF2": -1.62, "RPBE": 0.09}, {"member": "β-ZrF₄(100)", "note": "F* + Ga(NMe₂)₃ → NMe₂* + GaF(NMe₂)₂. NMe₂ is dimethylamide. The gas is bound as an adduct, by its Ga to the surface's F. Its own record lists a doubt.", "r²SCAN+rVV10": -2.65, "HSE06-D3(BJ)": -2.34, "rev-vdW-DF2": -2.02, "RPBE": 0.1}, {"member": "β-ZrF₄(100) with one added ZrF₄ unit", "note": "F* + Ga(NMe₂)₃ → NMe₂* + GaF(NMe₂)₂. NMe₂ is dimethylamide. The gas is bound as an adduct, by its Ga to the surface's F. Its starting surface lies 0.1 eV above its lowest form. Its own record lists a doubt.", "HSE06-D3(BJ)": -1.93, "rev-vdW-DF2": -1.67, "RPBE": 0.27}]}, {"quantity": "the reaction energy, in eV", "methods_and_checks": ["A model of a step in thermal atomic layer etching. Materials and reagents are varied systematically, so this pair needn't be a known or workable etch. A star marks what is bound to the surface. Each gas is the one written molecule, though some would condense or form dimers, as those of Al and Ga do strongly. Plane-wave PAW DFT on slabs in the DFT code, with no zero-point terms. A learned potential proposed the structures, r²SCAN+rVV10 converged them, and any other method is a single point on those. This sort missed our check against the temperatures at which chlorosilanes begin to exchange Cl for F on fluoride powders, which tests only an order. Over 14 cases, the path's highest point over the free reagent in r²SCAN+rVV10 put 16 of 22 like pairs (73%) in the measured order, where the mark was 75% and chance gives 50%. No other reagent or sort of surface was tested. Si(CH₃)₄, which doesn't react, lay above SiCl₄ on 5 of the 5 fluorides that have both values, where the mark was 5 of 6. No single step's measured barrier was found. RPBE has no dispersion term, so can put a state that dispersion binds, as it does a large adsorbed molecule, far too high. The methods' agreement is therefore also counted without it. A search with twice the effort and another seed led DFT to a highest saddle or a product over 0.1 eV lower in 8 of 28 repeated cases (by up to 1.19 eV), and to another sort of outcome in 3. On bare oxides alone, it found a lower one in 4 of 7. "], "members": [{"member": "GaF₃(01-12) at its fivefold site", "note": "F* + Ga(NMe₂)₃ → NMe₂* + GaF(NMe₂)₂. NMe₂ is dimethylamide. The surface after is in the lowest form that was found with the ligand on that atom, and not the path's own. Its own record lists a doubt.", "r²SCAN+rVV10": -0.54, "rev-vdW-DF2": -0.54, "RPBE": 0.02, "HSE06-D3(BJ)": -0.44, "ωB97M-V": -0.55}, {"member": "HfF₄(100)", "note": "F* + Ga(NMe₂)₃ → NMe₂* + GaF(NMe₂)₂. NMe₂ is dimethylamide. Its own record lists a doubt.", "r²SCAN+rVV10": -0.05, "HSE06-D3(BJ)": -0.06, "rev-vdW-DF2": 0.01, "RPBE": 0.27, "ωB97M-V": -0.01}, {"member": "InF₃(01-12)", "note": "F* + Ga(NMe₂)₃ → NMe₂* + GaF(NMe₂)₂. NMe₂ is dimethylamide. The gap all but closes on the way. The surface after is in the lowest form that was found with the ligand on that atom, and not the path's own. Its own record lists a doubt.", "r²SCAN+rVV10": -0.45, "rev-vdW-DF2": -0.51, "RPBE": -0.1, "HSE06-D3(BJ)": -0.47, "ωB97M-V": -0.44}, {"member": "LaF₃(0001)", "note": "F* + Ga(NMe₂)₃ → NMe₂* + GaF(NMe₂)₂. NMe₂ is dimethylamide. The surface after is in the lowest form that was found with the ligand on that atom, and not the path's own.", "r²SCAN+rVV10": 1.08, "rev-vdW-DF2": 1.05, "RPBE": 1.33, "HSE06-D3(BJ)": 0.99, "ωB97M-V": 1.05}, {"member": "LiF(100)", "note": "F* + Ga(NMe₂)₃ → NMe₂* + GaF(NMe₂)₂. NMe₂ is dimethylamide. The surface after is in the lowest form that was found with the ligand on that atom, and not the path's own. Its own record lists a doubt.", "r²SCAN+rVV10": 2.25, "rev-vdW-DF2": 2.21, "RPBE": 2.25, "HSE06-D3(BJ)": 2.1}, {"member": "MgF₂(110)", "note": "F* + Ga(NMe₂)₃ → NMe₂* + GaF(NMe₂)₂. NMe₂ is dimethylamide. Its own record lists a doubt.", "r²SCAN+rVV10": 1.76, "HSE06-D3(BJ)": 1.71, "rev-vdW-DF2": 1.74, "RPBE": 2.02, "ωB97M-V": 1.72}, {"member": "SnF₄(001)", "note": "F* + Ga(NMe₂)₃ → NMe₂* + GaF(NMe₂)₂. NMe₂ is dimethylamide. The gap all but closes on the way. Its own record lists a doubt.", "r²SCAN+rVV10": -0.72, "HSE06-D3(BJ)": -0.74, "rev-vdW-DF2": -0.77, "RPBE": -0.48}, {"member": "ZnF₂(110)", "note": "F* + Ga(NMe₂)₃ → NMe₂* + GaF(NMe₂)₂. NMe₂ is dimethylamide. The surface after is in the lowest form that was found with the ligand on that atom, and not the path's own. Its own record lists a doubt.", "r²SCAN+rVV10": 0.23, "rev-vdW-DF2": 0.21, "RPBE": 0.88, "HSE06-D3(BJ)": 0.44, "ωB97M-V": 0.24}, {"member": "amorphous AlOF", "note": "F* + Ga(NMe₂)₃ → NMe₂* + GaF(NMe₂)₂. NMe₂ is dimethylamide. The surfaces before and after are each in the lowest form that was found with the ligand on that atom, and not the path's own. Any moves count from a rebuilt surface, 0.21 eV below the prepared one in r²SCAN+rVV10, in which the Al atom has 4 F and 2 O as neighbours. An O and an F have also traded sites about 5 Å from that atom, which gives 0.05 eV of that gain. Its own record lists a doubt.", "r²SCAN+rVV10": -0.01, "rev-vdW-DF2": -0.01, "RPBE": 0.38, "HSE06-D3(BJ)": -0.08, "ωB97M-V": -0.07}, {"member": "amorphous Al₂O₃ with 7.2 F per nm²", "note": "F* + Ga(NMe₂)₃ → NMe₂* + GaF(NMe₂)₂. NMe₂ is dimethylamide. It's on the prepared surface, which can rebuild to a lower form. The surface after is in the lowest form that was found with the ligand on that atom, and not the path's own. In that form the metal atom has moved by 3.0 Å, and the value includes that. Its own record lists a doubt.", "r²SCAN+rVV10": -0.15, "rev-vdW-DF2": -0.35, "RPBE": -0.32, "HSE06-D3(BJ)": -0.19, "ωB97M-V": -0.32}, {"member": "amorphous HfO₂ with 6.7 F per nm²", "note": "F* + Ga(NMe₂)₃ → NMe₂* + GaF(NMe₂)₂. NMe₂ is dimethylamide. The whole face can rebuild to a lower form. The surfaces before and after are each in the lowest form that was found with the ligand on that atom, and not the path's own. Any moves count from a rebuilt surface, 0.21 eV below the prepared one in r²SCAN+rVV10, in which the Hf atom has 5 F and 1 O as neighbours. An O and an F beside that atom have traded sites. Its own record lists a doubt.", "r²SCAN+rVV10": -0.09, "rev-vdW-DF2": -0.07, "RPBE": 0.29, "HSE06-D3(BJ)": -0.16, "ωB97M-V": -0.12}, {"member": "amorphous SiO₂ with 4.1 F per nm²", "note": "F* + Ga(NMe₂)₃ → NMe₂* + GaF(NMe₂)₂. NMe₂ is dimethylamide. It's on the prepared surface, which can rebuild to a lower form. Its own record lists a doubt.", "r²SCAN+rVV10": 0.02, "HSE06-D3(BJ)": -0.04, "rev-vdW-DF2": -0.02, "RPBE": -0.01, "ωB97M-V": -0.03}, {"member": "fluorinated bixbyite In₂O₃(111), with 3.4 F per nm²", "note": "F* + Ga(NMe₂)₃ → NMe₂* + GaF(NMe₂)₂. NMe₂ is dimethylamide. The gap all but closes on the way. The surface after is in the lowest form that was found with the ligand on that atom, and not the path's own. Its own record lists a doubt.", "r²SCAN+rVV10": 0.06, "rev-vdW-DF2": 0.02, "RPBE": 0.41, "HSE06-D3(BJ)": -0.04, "ωB97M-V": 0.05}, {"member": "fluorinated monoclinic HfO₂(-111), with 18.3 F per nm²", "note": "F* + Ga(NMe₂)₃ → NMe₂* + GaF(NMe₂)₂. NMe₂ is dimethylamide. It's on the prepared surface, which can rebuild to a lower form. The surface after is in the lowest form that was found with the ligand on that atom, and not the path's own. Its own record lists a doubt.", "r²SCAN+rVV10": 0.31, "rev-vdW-DF2": 0.26, "RPBE": 0.39, "HSE06-D3(BJ)": 0.18, "ωB97M-V": 0.37}, {"member": "fluorinated monoclinic ZrO₂(-111), with 18.0 F per nm²", "note": "F* + Ga(NMe₂)₃ → NMe₂* + GaF(NMe₂)₂. NMe₂ is dimethylamide. It's on the prepared surface, which can rebuild to a lower form. The surface after is in the lowest form that was found with the ligand on that atom, and not the path's own. Its own record lists a doubt.", "r²SCAN+rVV10": 0.24, "rev-vdW-DF2": 0.18, "RPBE": 0.34, "HSE06-D3(BJ)": 0.12, "ωB97M-V": 0.29}, {"member": "fluorinated wurtzite ZnO(10-10), with 11.9 F per nm²", "note": "F* + Ga(NMe₂)₃ → NMe₂* + GaF(NMe₂)₂. NMe₂ is dimethylamide. It's on the prepared surface, which can rebuild to a lower form. The gap all but closes on the way. The surface after is in the lowest form that was found with the ligand on that atom, and not the path's own. In that form, 1 of the surface's own O has changed site. That state's energy includes this, on which the methods can differ much. r²SCAN+rVV10 chose that product, and in rev-vdW-DF2, RPBE and HSE06-D3(BJ) the path's own is lower. Its own record lists a doubt.", "r²SCAN+rVV10": -0.8, "rev-vdW-DF2": -0.71, "RPBE": -0.08, "HSE06-D3(BJ)": -0.63, "ωB97M-V": -0.81}, {"member": "fluorinated α-Al₂O₃(0001), with 10.2 F per nm²", "note": "F* + Ga(NMe₂)₃ → NMe₂* + GaF(NMe₂)₂. NMe₂ is dimethylamide. It's on the prepared surface, which can rebuild to a lower form. Its own record lists a doubt.", "r²SCAN+rVV10": 0.08, "HSE06-D3(BJ)": -0.01, "rev-vdW-DF2": 0.06, "RPBE": 0.17, "ωB97M-V": 0.03}, {"member": "fluorinated α-Al₂O₃(0001), with 15.3 F per nm²", "note": "F* + Ga(NMe₂)₃ → NMe₂* + GaF(NMe₂)₂. NMe₂ is dimethylamide. The surface after is in the lowest form that was found with the ligand on that atom, and not the path's own. Its own record lists a doubt.", "r²SCAN+rVV10": 1.27, "rev-vdW-DF2": 1.28, "RPBE": 1.87, "HSE06-D3(BJ)": 1.14, "ωB97M-V": 1.17}, {"member": "fluorinated β-Ga₂O₃(010), with 11.6 F per nm²", "note": "F* + Ga(NMe₂)₃ → NMe₂* + GaF(NMe₂)₂. NMe₂ is dimethylamide. It's on the prepared surface, which can rebuild to a lower form. Its own record lists a doubt.", "r²SCAN+rVV10": -1.21, "HSE06-D3(BJ)": -1.25, "rev-vdW-DF2": -1.26, "RPBE": -0.89}, {"member": "α-AlF₃(01-12) at its fivefold site", "note": "F* + Ga(NMe₂)₃ → NMe₂* + GaF(NMe₂)₂. NMe₂ is dimethylamide. The surface after is in the lowest form that was found with the ligand on that atom, and not the path's own. Its own record lists a doubt.", "r²SCAN+rVV10": 0.49, "rev-vdW-DF2": 0.47, "RPBE": 0.94, "HSE06-D3(BJ)": 0.54, "ωB97M-V": 0.43}, {"member": "α-AlF₃(01-12) at its sixfold site", "note": "F* + Ga(NMe₂)₃ → NMe₂* + GaF(NMe₂)₂. NMe₂ is dimethylamide. The surface after is in the lowest form that was found with the ligand on that atom, and not the path's own. Its own record lists a doubt.", "r²SCAN+rVV10": 0.37, "rev-vdW-DF2": 0.41, "RPBE": 0.81, "HSE06-D3(BJ)": 0.45, "ωB97M-V": 0.43}, {"member": "α-AlF₃(01-12) with one added AlF₃ unit", "note": "F* + Ga(NMe₂)₃ → NMe₂* + GaF(NMe₂)₂. NMe₂ is dimethylamide. The surface after is in the lowest form that was found with the ligand on that atom, and not the path's own. Its own record lists a doubt.", "r²SCAN+rVV10": -0.37, "rev-vdW-DF2": -0.37, "RPBE": 0.02, "HSE06-D3(BJ)": -0.37, "ωB97M-V": -0.42}, {"member": "α-cristobalite SiO₂(101) with 4.9 F per nm²", "note": "F* + Ga(NMe₂)₃ → NMe₂* + GaF(NMe₂)₂. NMe₂ is dimethylamide. Its own record lists a doubt.", "r²SCAN+rVV10": -0.04, "HSE06-D3(BJ)": -0.11, "rev-vdW-DF2": -0.08, "RPBE": 0.09, "ωB97M-V": -0.1}, {"member": "β-Si₃N₄(0001) with 6.0 F and 6.0 NH per nm²", "note": "F* + Ga(NMe₂)₃ → NMe₂* + GaF(NMe₂)₂. NMe₂ is dimethylamide. Its own record lists a doubt.", "r²SCAN+rVV10": 0.25, "HSE06-D3(BJ)": 0.17, "rev-vdW-DF2": 0.23, "RPBE": 0.61, "ωB97M-V": 0.16}, {"member": "β-ZrF₄(-111)", "note": "F* + Ga(NMe₂)₃ → NMe₂* + GaF(NMe₂)₂. NMe₂ is dimethylamide.", "r²SCAN+rVV10": 0.06, "HSE06-D3(BJ)": 0.05, "rev-vdW-DF2": 0.08, "RPBE": 0.17}, {"member": "β-ZrF₄(100)", "note": "F* + Ga(NMe₂)₃ → NMe₂* + GaF(NMe₂)₂. NMe₂ is dimethylamide. Its own record lists a doubt.", "r²SCAN+rVV10": -0.11, "HSE06-D3(BJ)": -0.12, "rev-vdW-DF2": -0.05, "RPBE": 0.22}, {"member": "β-ZrF₄(100) with one added ZrF₄ unit", "note": "F* + Ga(NMe₂)₃ → NMe₂* + GaF(NMe₂)₂. NMe₂ is dimethylamide. The surfaces before and after are each in the lowest form that was found with the ligand on that atom, and not the path's own. In that form the metal atom has moved by 2.2 Å, and the value includes that. Any moves count from a rebuilt surface, 0.06 eV below the prepared one in r²SCAN+rVV10, in which the Zr atom has 6 F as neighbours. r²SCAN+rVV10 chose those forms, and in rev-vdW-DF2, RPBE and HSE06-D3(BJ) the path's own starting surface is lower. Its own record lists a doubt.", "r²SCAN+rVV10": -0.19, "rev-vdW-DF2": -0.37, "RPBE": -0.7, "HSE06-D3(BJ)": -0.41, "ωB97M-V": -0.06}]}]}